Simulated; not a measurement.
{"formula": "Ag2TeO3", "space_group": "P2_1/c", "property": "point defect", "of": {"defect": "interstitial Te"}, "method": {"name": "r²SCAN supercell at one k-point, searched from several starting structures in PBEsol, corrected for its size, and set against HSE06's band edges", "program": "VASP 6.6.1, with our DFT code for the band edges and the permittivity, and pydefect 0.10.1 for the correction"}, "notes": ["Charges from +4 to 0 were calculated, in a supercell of 96 atoms whose images lie 11.8 Å apart. There, at one mean-value k-point, away from Γ, VASP relaxed 19 defect structures with PBEsol, and then, with r²SCAN, the best at each charge that the defect held. A relaxation stops, often at its first step in the second functional, once it is predicted to gain under 4 meV more in the first or 8 meV in the second, and that gain is counted. One that runs out of steps may have up to 50 meV left. The size correction (after Kumagai and Oba) uses a static permittivity of 10.0 to 13.6 by axis.", "The band edges are HSE06's, by our DFT code, 3.1 eV apart. Aligned by the mean electrostatic potential, HSE06's valence-band top lies 0.80 eV below r²SCAN's, and its conduction-band bottom 0.32 eV above r²SCAN's, whose gap is 2.00 eV with the supercell's settings. These values leave out spin–orbit coupling, which narrows the ground state's gap by 0.03 eV. Unless it is said below, a deep level stays put while those edges move, so its depth changes by that edge's shift.", "Each charge's spin was chosen at a k-point that splits degenerate levels, and in PBEsol unless another came close there, so a higher one may be the true one. Only its likeliest places were calculated, so a lower one may have been missed. Only the nearest neighbours are listed, so longer bonds may be left out.", "The remaining notes are on the crystal's structure and ground state.", "r²SCAN puts Cu's and Ag's filled d levels too high, so such a compound's gap is typically 0.8 to 1.5 eV too narrow, and can close."], "caution": "Some of these results are doubtful; see the notes after them.", "values": {"stable_charges": null, "transition_levels": null, "formation_energy_with_fermi_level_at_valence_band_top_eV": null, "formation_energy_with_fermi_level_in_mid_gap_eV": null}, "structure": {"cell": {"a": 4.912, "b": 10.467, "c": 7.149, "beta": 93.43}, "sites": [["Ag", "4e", 0.2635, 0.0737, 0.3861], ["Ag", "4e", 0.2625, 0.7521, 0.8867], ["Te", "4e", 0.2427, 0.0978, 0.8642], ["O", "4e", 0.1409, 0.611, 0.6277], ["O", "4e", 0.2424, 0.531, 0.1799], ["O", "4e", 0.2753, 0.2377, 0.6997]], "relaxed_in": "r²SCAN", "starting_structure": "a measured one from the Crystallography Open Database"}, "ground_state": {"method": "r²SCAN", "program": "our DFT code", "energy_above_hull_meV_per_atom": 32, "magnetic_order": "none"}, "notes_on_the_results": {"notes": ["The defect's levels aren't settled, since at a charge of +4 the whole cell rearranged. Started from the same rearrangement, the perfect supercell gains nothing that matters in PBEsol, so the rearrangement is the defect's own, and reaches too far for this cell.", "The study goes on without counting those runs of the defect, so none of the numbers below is settled. That leaves no calculated state at a charge of +4, though one there may be stable. It may lie far lower, so any formation energy below may be far too high, and any charge beyond those that were calculated is a guess. As the Fermi level rises through the gap, the defect's charge goes from +2 to +1, then 0. (+2/+1) lies 0.64 eV above the valence-band top and 2.48 eV below the conduction-band bottom. (+1/0) lies 0.98 eV above the valence-band top and 2.14 eV below the conduction-band bottom.", "At a charge of +2, it has 2 O at 2.10 to 2.18 Å, and one Ag atom has moved 1.5 Å away from it. At a charge of +1, with one unpaired electron and 49% of the atoms' spin on one Te and two Ag, it has 2 O at 2.14 to 2.19 Å, and one Ag atom has moved 1.4 Å away from it. At a charge of 0, it has 2 O at 2.19 to 2.23 Å and 1 Ag at 2.62 Å, and 2 Ag atoms have moved 0.8 to 1.1 Å away from it.", "Formation energy, not settled: 2.11 eV with the Fermi level in mid-gap (0.50 eV at the valence-band top and 2.11 eV at the conduction-band bottom), with a chemical potential, counted from the element at 0 K, of −1.50 eV for Te, in equilibrium with solid TeO₂ from the Materials Project, solid Ag₁₃O₆Te (structure by analogy) and solid AgTeO₃ from the Materials Project. By these energies the crystal can't form from O₂ at 1000 K and 1 bar (−1.10 eV for O), so, of the growths that its competing phases allow, the one that needs the least of that gas is taken, whether or not it is the best. These energies put the crystal 32 meV per atom above its competing phases of other formulas, so it is taken as level with them, which narrows the chemical potentials' range or fixes them.", "At a charge of +1 the defect can capture an electron from the conduction-band bottom, which frees 2.14 eV. Its luminescence isn't settled, since its levels aren't, so these numbers are only for information. The atoms then move, by 7.7 amu^½ Å in mass-weighted distance, and give 0.48 eV to phonons, so the emission peaks at 1.65 eV. Of that relaxation, 0.17 eV is the correction for the cell's size, mostly for the ions' polarisation beyond it. The motion and its forces are only those within the cell. By the forces that set off that motion, the phonons' mean energy is 37 meV, and so the Huang–Rhys factor is 13. That makes the band 0.31 eV wide at half its height in the cold, and 0.40 eV at 300 K. The two states' parabolas cross 1.4 eV up, which is the classical barrier to capture without light. Any error in HSE06's gap passes into these energies.", "At a charge of +4, +2 and 0 at least one starting structure didn't settle, or rearranged the whole cell, and is left out. No run was made at a negative charge, since the search stops where PBEsol shows no level of the defect's own for more electrons, so such a state isn't ruled out.", "These further numbers aren't settled. A state at a charge of +4 isn't counted, since the whole cell rearranged. If it is counted, then by r²SCAN's own states, at +4, +2, +1 and 0, (+4/+1) lies 0.78 eV above the valence-band top."], "on_the_method": {"known_error": "This sort of defect wasn't checked systematically, but donors' levels deeper than 0.1 eV were 0.4 eV from measured ones on average, and anion vacancies' 0.6 eV; formation energies were 0.5 eV off for Schottky and Frenkel pairs, nearly all in halides, and a like calculation of neutral oxygen vacancies was 0.8 eV off."}}, "run_times": {"this_property": ["Our DFT code, r²SCAN single point (24 atoms, 36 k-points): 12 s on 4 vCPUs (AMD EPYC 9R45).", "Our DFT code, HSE06 single point with band energies (24 atoms, 45 k-points, bands at 1 k-point): 5.6 min on 16 vCPUs (AMD EPYC).", "Our DFT code, r²SCAN single point with band energies (24 atoms, 72 k-points, bands at 4 k-points): 14 s on 16 vCPUs (AMD EPYC).", "Our DFT code, r²SCAN DFPT Γ-point phonons, permittivity and Born charges with their ground state (24 atoms, 48 k-points, further k-points of its own for the field's response): 2.0 min on 16 vCPUs (Intel Xeon).", "pydefect, finite-size charge corrections, 22 runs: 2 to 3 s each on 4 vCPUs (AMD EPYC), summing to 48 s.", "Its runs, timed or not, include those on the perfect crystal, and any on an element, but not those behind its hull of competing phases."]}}